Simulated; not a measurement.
{"formula": "Mg4Ir2In5", "space_group": "P2/m", "property": "orbital make-up of the electronic states", "method": {"name": "r²SCAN, with Löwdin's projections of the states", "program": "our DFT code", "known_error": "In our tests on 61 crystals, our DFT code and VASP agreed within 0.05 eV on a centre and 1 point on a share nine times in ten, but another choice of orbitals often changes a share by 10 to 60% of itself, and typically moves a centre by 0.1 eV, or by 0.3 for an early metal's d and 0.7 for a metal's p."}, "notes": ["Our DFT code projects the states on free atoms' orbitals, made orthogonal by Löwdin's method, and our own script averages over energy, so counts and shares are approximate.", "A shell's centre is the mean energy of the middle 80% of its filled states, over all its element's atoms, and its marks are the means around their 10% and 90% points. Its count includes its share of the bonds, so a formally empty shell has one too.", "Energies are from the Fermi level, and states are counted down to −12 eV, or −17 for In 5s and In 5p. A shell may have gaps between its marks, so its centre is a mean and needn't be a level. Weight in a distant band can pull a mark far out, and the centre too.", "Densities of states are of both spins, and are converged to about 5%, except beside narrow peaks and in dips. Those at the Fermi level are averaged over about 0.1 eV, so beside a steep edge they take in its tail.", "The rest of the states lies in shells that aren't named, such as most elements' outer s, or in no orbital, as between the atoms. Most metals' empty p shells aren't projected on, so their neighbours' counts and shares take in part of that weight.", "These states are calculated without spin–orbit coupling, which would split In 5p and Ir 5d."], "structure": {"cell": {"a": 7.599, "b": 3.123, "c": 9.639, "beta": 92.2}, "sites": [["Mg", "2m", 0.3054, 0, 0.1427], ["Mg", "2m", 0.3096, 0, 0.5601], ["Ir", "2n", 0.4162, 0.5, 0.3523], ["In", "1b", 0, 0.5, 0], ["In", "2n", 0.052, 0.5, 0.3388], ["In", "2n", 0.345, 0.5, 0.8487]], "relaxed_in": "r²SCAN", "starting_structure": "a calculated one from the Alexandria database"}, "values": {"filled_shells": {"Ir 5d": {"electrons_per_atom": 8.5, "centre_eV": -2.3, "lower_mark_eV": -3.9, "upper_mark_eV": -0.9}, "In 5s": {"electrons_per_atom": 1.3, "centre_eV": -5.38, "lower_mark_eV": -8.4, "upper_mark_eV": -1.4}, "In 5p": {"electrons_per_atom": 2.3, "centre_eV": -3.19, "lower_mark_eV": -7.1, "upper_mark_eV": -0.5}}, "states_at_the_fermi_level_per_eV_per_atom": 0.38, "mean_states_per_eV_per_atom_in_ranges_from_the_fermi_level": {"−1.5 to 0 eV": 0.57, "−0.3 to 0 eV": 0.38, "0 to 0.3 eV": 0.39, "0 to 1.5 eV": 0.36}, "shares_at_the_fermi_level_percent": {"In 5p": 51, "Ir 5d": 21, "In 5s": 9, "the rest": 18}, "states_at_the_fermi_level_per_eV_per_atom_of_its_element": {"Ir 5d": 0.44, "In 5s": 0.078, "In 5p": 0.42}}, "ground_state": {"method": "r²SCAN", "program": "our DFT code", "energy_above_hull_meV_per_atom": 71, "magnetic_order": "none"}, "notes_on_the_results": {"notes": ["Within 1.5 eV of the Fermi level the density of states, per eV and atom and averaged over about 0.1 eV, is highest (0.85) at the lower end of that range. Within 1.5 eV of the Fermi level it is lowest (0.32) at +0.75 eV."]}, "run_times": {"this_property": ["Our DFT code, r²SCAN single point with density of states (11 atoms, 220 k-points, 1,323-point k-mesh for the density of states): 33 s on 16 vCPUs (AMD EPYC)."]}}